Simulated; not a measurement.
{"formula": "HfGa2", "space_group": "Cmmm", "property": "electric field gradients and quadrupole couplings", "method": {"name": "r²SCAN", "program": "dft", "known_error": "In our tests on 74 crystals, 83 quadrupole couplings of various elements lay typically 10% from the measured ones, and within 25% four times in five, though small ones can be far off."}, "notes": ["The gradients are for atoms at rest. Vzz is the tensor's principal value of largest size. A coupling is the size of eQVzz/h, for the isotope's tabulated quadrupole moment Q (Stone, IAEA, INDC(NDS)-0833, 2021). A site's number counts its element's sites in the structure's order.", "Spin–orbit coupling is left out, which can move the gradients at and beside Hf. In our tests it moved some heavy elements' by next to nothing, and Bi's in Bi₂Se₃ by over half."], "caution": "Some of these results are doubtful; see the notes after them.", "structure": {"cell": {"a": 3.946, "b": 12.768, "c": 4.1}, "sites": [["Hf", "4i", 0, 0.3496, 0], ["Ga", "2a", 0, 0, 0], ["Ga", "2c", 0.5, 0, 0.5], ["Ga", "4j", 0, 0.1785, 0.5]], "relaxed_in": "r²SCAN", "starting_structure": "a calculated one from the Alexandria database"}, "values": {"sites": {"Hf": {"Vzz_1e21_V_per_m2": 6.99, "asymmetry": 0.51, "isotope": "177Hf", "quadrupole_coupling_size_MHz": 570, "highest_NQR_line_MHz": 119}, "Ga1": {"Vzz_1e21_V_per_m2": 12.1, "asymmetry": 0.06, "Vzz_axis": "along c", "isotope": "69Ga", "quadrupole_coupling_size_MHz": 49.9, "highest_NQR_line_MHz": 25.0}, "Ga2": {"Vzz_1e21_V_per_m2": 11.6, "asymmetry": 0.48, "Vzz_axis": "along a", "isotope": "69Ga", "quadrupole_coupling_size_MHz": 48.1, "highest_NQR_line_MHz": 24.9}, "Ga3": {"Vzz_1e21_V_per_m2": 7.64, "asymmetry": 0.81, "Vzz_axis": "along b", "isotope": "69Ga", "quadrupole_coupling_size_MHz": 31.6, "highest_NQR_line_MHz": 17.4}}}, "ground_state": {"method": "r²SCAN", "program": "dft", "energy_above_hull_meV_per_atom": 0, "magnetic_order": "none"}, "notes_on_the_results": {"notes": ["By Löwdin's projections, Ga1's p orbital along the axis of Vzz holds 0.55 electrons, and the two across it 0.78 each on average; Ga2's p orbital along the axis of Vzz holds 0.53 electrons, and the two across it 0.78 each on average; Ga3's p orbital along the axis of Vzz holds 0.64 electrons, and the two across it 0.80 each on average. These counts move charge from anions to cations, so they compare only between sites with like neighbours, and to about 0.03 electron. In our tests such counts followed large changes of a gradient, but not always those of about 10%.", "At Hf, a coarser mesh of k-points may change the gradient by up to a quarter, or by 0.04 × 10²¹ V/m² where it is small.", "Where the asymmetry is near 1, Vzz's sign and axis say little."]}, "run_times": {"this_property": ["r²SCAN single point with electric field gradients, 2 runs (6 atoms): 12 s (1,920 k-points) and 18 s (3,822 k-points) on 16 vCPUs (AMD EPYC).", "r²SCAN single point (6 atoms, 864 k-points): 21 s on 4 vCPUs (AMD EPYC).", "Together these used 9.4 vCPU-minutes."]}}